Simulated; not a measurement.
{"formula": "Ti12AgIn3", "space_group": "P4/mmm", "property": "a calculation that gave no result", "of": {"calculation": "the spins' linear response", "settings": {"transition": "Curie", "functional": "r2SCAN"}}, "method": {"name": "the spins' linear response, for the crystal as relaxed in r²SCAN", "program": "dft"}, "notes": ["The remaining notes are on the crystal's structure and ground state.", "r²SCAN can give a metal moments that are too large, or that the real one lacks, and can choose the wrong order."], "structure": {"cell": {"a": 4.217, "c": 16.512}, "sites": [["Ti", "1a", 0, 0, 0], ["Ti", "1b", 0, 0, 0.5], ["Ti", "2g", 0, 0, 0.245], ["Ti", "4i", 0, 0.5, 0.119], ["Ti", "4i", 0, 0.5, 0.3724], ["Ag", "1c", 0.5, 0.5, 0], ["In", "1d", 0.5, 0.5, 0.5], ["In", "2h", 0.5, 0.5, 0.246]], "relaxed_in": "r²SCAN", "starting_structure": "a calculated one from the Alexandria database"}, "ground_state": {"method": "r²SCAN", "program": "dft", "energy_above_hull_meV_per_atom": 32, "magnetic_order": "ferromagnetic"}, "notes_on_the_results": {"notes": ["The calculation in r²SCAN gave no ordering temperature. The order doesn't hold on the finer mesh, since some of its spins turn over, so there are no values."]}, "run_times": {"this_calculation": ["r²SCAN single point (16 atoms, 50 k-points, spin-polarised, light settings): 23 s on 4 vCPUs (Intel Xeon).", "r²SCAN single point with exchange couplings (16 atoms, 288 k-points, spin-polarised): 56 min on 16 vCPUs (AMD EPYC).", "Together these used 15 vCPU-hours."]}}